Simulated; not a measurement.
{"formula": "Zn2CrO4", "space_group": "Imma", "property": "magnetic moments under pressure", "method": {"name": "r²SCAN+U (U = 1 eV on Cr), from cells of slightly less and more volume with the shape and atoms relaxed, at 0 K", "program": "dft", "known_error": "In our tests of r²SCAN on three strongly magnetic metals, the net moment's fall with pressure was within 12% of the measured one in two of them, but three times too small in YFe₂, and in 29 crystals whose d ln m/d ln V was 1 or more, another meta-GGA found no magnetic order in half, and typically differed by a factor of two in the rest."}, "notes": ["The remaining notes are on the crystal's structure and ground state.", "r²SCAN+U can choose the wrong magnetic order, or give one to a crystal that really has none."], "caution": "Some of these results are doubtful; see the notes after them.", "values": {"log_moment_slope_with_log_volume": 0.2, "hydrostatic_bulk_modulus_GPa": 184}, "structure": {"cell": {"a": 5.827, "b": 5.881, "c": 8.493}, "sites": [["Zn", "4c", 0.25, 0.25, 0.25], ["Zn", "4e", 0, 0.25, 0.6356], ["Cr", "4a", 0, 0, 0], ["O", "8h", 0, 0.0121, 0.223], ["O", "8i", 0.2236, 0.25, 0.999]], "relaxed_in": "r²SCAN+U (U = 1 eV on Cr)", "starting_structure": "a calculated one from the Alexandria database"}, "ground_state": {"method": "r²SCAN+U", "program": "dft", "energy_above_hull_meV_per_atom": 64, "magnetic_order": "ferromagnetic"}, "notes_on_the_results": {"notes": ["With 2% less and more volume (steps of 0.02 in ln V), and the shape and atoms relaxed, in the same magnetic order, the pressure changes by +3.84 and −3.50 GPa, which is a bulk modulus of 184 GPa. Each 1% of volume changes a by 0.37%, b by 0.33% and c by 0.31%.", "The integral of the spin density's size, which is 0.39 μB per atom, changes by −0.39% when squeezed and by +0.40% when stretched, so d ln m/d ln V is 0.20. The net moment doesn't change.", "Its elastic constants didn't settle whether the structure is mechanically stable, and these results are for it with its symmetry kept.", "The remaining notes are on the crystal's structure and ground state.", "The crystal comes out as a metal with its U, which suits insulators: a U favours moments, and an order of charges or orbitals that would open a gap can be missed."]}, "run_times": {"this_property": ["r²SCAN+U relaxation in a fixed cell, 6 runs (14 atoms, 576 k-points, spin-polarised): from 28 s (3 steps) to 42 s (4 steps) on 16 vCPUs (AMD EPYC), summing to 3.3 min."]}}